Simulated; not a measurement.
{"formula": "C6H13Cl3CoN2", "space_group": "P2_1", "property": "electric field gradients and quadrupole couplings", "method": {"name": "r²SCAN+rVV10", "program": "dft", "known_error": "In our tests on 74 crystals, none a known magnet or with a U, 83 quadrupole couplings lay typically 10% from the measured ones, but small ones can be far off, and in four salts with nearly degenerate d orbitals Fe's Mössbauer splittings were mostly 1.6 to 3 times too large."}, "notes": ["The gradients are for atoms at rest. Vzz is the tensor's principal value of largest size. A coupling is the size of eQVzz/h, for the isotope's tabulated quadrupole moment Q (Stone, IAEA, INDC(NDS)-0833, 2021). A site's number counts its element's sites in the structure's order.", "The gradients are those of the magnetic state, whose order, uneven filling of the orbitals or slight distortion can give a site a gradient or an asymmetry that the structure's symmetry forbids. Where it makes a site's atoms differ, the largest is given. An NQR line leaves out the hyperfine field of that order, which would split it.", "Our tests had no ²H, and no ¹⁴N in a molecule. Where water or a CH₃, NH₃ or NH₄ group turns, a measured coupling is an average, and can be far smaller.", "The remaining notes are on the crystal's structure and ground state.", "Without a U, the gap in r²SCAN+rVV10 of a compound with moments on an open d shell can be several times too narrow.", "r²SCAN+rVV10 can choose the wrong magnetic order, or give one to a crystal that really has none."], "caution": "The crystal's structure or ground state is in some doubt; see the notes after the results.", "structure": {"cell": {"a": 6.657, "b": 12.333, "c": 6.821, "beta": 117.36}, "sites": [["N", "2a", 0.0175, 0, 0.287], ["N", "2a", 0.233, 0.3386, 0.7565], ["H", "2a", 0.0232, 0.9426, 0.0013], ["H", "2a", 0.0329, 0.7683, 0.5233], ["H", "2a", 0.0447, 0.7486, 0.2701], ["H", "2a", 0.0526, 0.5616, 0.4644], ["H", "2a", 0.1235, 0.0654, 0.3082], ["H", "2a", 0.1867, 0.5424, 0.0436], ["H", "2a", 0.2549, 0.3106, 0.0693], ["H", "2a", 0.2326, 0.9319, 0.5932], ["H", "2a", 0.2583, 0.5925, 0.7398], ["H", "2a", 0.2359, 0.3969, 0.4705], ["H", "2a", 0.2943, 0.8947, 0.374], ["H", "2a", 0.447, 0.4086, 0.0599], ["H", "2a", 0.4615, 0.4444, 0.7224], ["Co", "2a", 0.4428, 0.2096, 0.8001], ["C", "2a", 0.0082, 0.8067, 0.3698], ["C", "2a", 0.1045, 0.4693, 0.9519], ["C", "2a", 0.1488, 0.5298, 0.6309], ["C", "2a", 0.1603, 0.9072, 0.4207], ["C", "2a", 0.2736, 0.3789, 0.9771], ["C", "2a", 0.281, 0.4269, 0.6361], ["Cl", "2a", 0.2084, 0.763, 0.9582], ["Cl", "2a", 0.2969, 0.078, 0.9203], ["Cl", "2a", 0.4345, 0.1668, 0.4767]], "relaxed_in": "r²SCAN+rVV10", "starting_structure": "a measured one from the Crystallography Open Database"}, "values": {"sites": {"N1": {"Vzz_1e21_V_per_m2": -1.64, "asymmetry": 0.11, "isotope": "14N", "quadrupole_coupling_size_MHz": 0.812, "highest_NQR_line_MHz": 0.632}, "N2": {"Vzz_1e21_V_per_m2": -7.37, "asymmetry": 0.03, "isotope": "14N", "quadrupole_coupling_size_MHz": 3.64, "highest_NQR_line_MHz": 2.76}, "H1": {"Vzz_1e21_V_per_m2": 2.61, "asymmetry": 0.09, "isotope": "2H", "quadrupole_coupling_size_MHz": 0.181, "highest_NQR_line_MHz": 0.14}, "H2": {"Vzz_1e21_V_per_m2": 2.63, "asymmetry": 0.05, "isotope": "2H", "quadrupole_coupling_size_MHz": 0.182, "highest_NQR_line_MHz": 0.138}, "H3": {"Vzz_1e21_V_per_m2": 2.63, "asymmetry": 0.05, "isotope": "2H", "quadrupole_coupling_size_MHz": 0.182, "highest_NQR_line_MHz": 0.139}, "H4": {"Vzz_1e21_V_per_m2": 2.61, "asymmetry": 0.06, "isotope": "2H", "quadrupole_coupling_size_MHz": 0.18, "highest_NQR_line_MHz": 0.138}, "H5": {"Vzz_1e21_V_per_m2": 2.63, "asymmetry": 0.02, "isotope": "2H", "quadrupole_coupling_size_MHz": 0.182, "highest_NQR_line_MHz": 0.137}, "H6": {"Vzz_1e21_V_per_m2": 2.66, "asymmetry": 0.07, "isotope": "2H", "quadrupole_coupling_size_MHz": 0.184, "highest_NQR_line_MHz": 0.141}, "H7": {"Vzz_1e21_V_per_m2": 2.61, "asymmetry": 0.07, "isotope": "2H", "quadrupole_coupling_size_MHz": 0.18, "highest_NQR_line_MHz": 0.138}, "H8": {"Vzz_1e21_V_per_m2": 2.61, "asymmetry": 0.07, "isotope": "2H", "quadrupole_coupling_size_MHz": 0.18, "highest_NQR_line_MHz": 0.138}, "H9": {"Vzz_1e21_V_per_m2": 2.63, "asymmetry": 0.06, "isotope": "2H", "quadrupole_coupling_size_MHz": 0.182, "highest_NQR_line_MHz": 0.139}, "H10": {"Vzz_1e21_V_per_m2": 2.68, "asymmetry": 0.05, "isotope": "2H", "quadrupole_coupling_size_MHz": 0.185, "highest_NQR_line_MHz": 0.142}, "H11": {"Vzz_1e21_V_per_m2": 2.76, "asymmetry": 0.07, "isotope": "2H", "quadrupole_coupling_size_MHz": 0.19, "highest_NQR_line_MHz": 0.146}, "H12": {"Vzz_1e21_V_per_m2": 2.64, "asymmetry": 0.07, "isotope": "2H", "quadrupole_coupling_size_MHz": 0.183, "highest_NQR_line_MHz": 0.14}, "H13": {"Vzz_1e21_V_per_m2": 2.69, "asymmetry": 0.04, "isotope": "2H", "quadrupole_coupling_size_MHz": 0.186, "highest_NQR_line_MHz": 0.141}, "Co": {"Vzz_1e21_V_per_m2": -4.32, "asymmetry": 0.35, "isotope": "59Co", "quadrupole_coupling_size_MHz": 43.8, "highest_NQR_line_MHz": 9.28}, "C1": {"Vzz_1e21_V_per_m2": 3.01, "asymmetry": 0.69}, "C2": {"Vzz_1e21_V_per_m2": 4.02, "asymmetry": 0.35}, "C3": {"Vzz_1e21_V_per_m2": 4.07, "asymmetry": 0.41}, "C4": {"Vzz_1e21_V_per_m2": 3.88, "asymmetry": 0.31}, "C5": {"Vzz_1e21_V_per_m2": 3.05, "asymmetry": 0.65}, "C6": {"Vzz_1e21_V_per_m2": 2.78, "asymmetry": 0.58}, "Cl1": {"Vzz_1e21_V_per_m2": 9.19, "asymmetry": 0.14, "Vzz_axis": "towards a neighbouring Co", "isotope": "35Cl", "quadrupole_coupling_size_MHz": 18.2, "highest_NQR_line_MHz": 9.11}, "Cl2": {"Vzz_1e21_V_per_m2": 9.02, "asymmetry": 0.11, "Vzz_axis": "towards a neighbouring Co", "isotope": "35Cl", "quadrupole_coupling_size_MHz": 17.8, "highest_NQR_line_MHz": 8.93}, "Cl3": {"Vzz_1e21_V_per_m2": 7.62, "asymmetry": 0.39, "Vzz_axis": "towards a neighbouring Co", "isotope": "35Cl", "quadrupole_coupling_size_MHz": 15.1, "highest_NQR_line_MHz": 7.72}}}, "ground_state": {"method": "r²SCAN+rVV10", "program": "dft", "energy_above_hull_meV_per_atom": 145, "magnetic_order": "ferromagnetic", "kind_of_order_is_decided_in_this_method": false}, "notes_on_the_results": {"notes": ["By Löwdin's projections, Cl1's p orbital along the axis of Vzz holds 1.79 electrons, and the two across it 1.94 each on average; Cl2's p orbital along the axis of Vzz holds 1.79 electrons, and the two across it 1.93 each on average; Cl3's p orbital along the axis of Vzz holds 1.79 electrons, and the two across it 1.93 each on average. These counts move charge from anions to cations, so they compare only between sites with like neighbours, and to about 0.03 electron. In our tests an imbalance of under 0.2 electron followed the gradient poorly.", "The remaining notes are on the crystal's structure and ground state.", "The magnetic order is undecided, since the lowest states are too close to rank with confidence.", "The gap depends on the order: in r²SCAN+rVV10 and on the same k-points, another state, with opposed spins and no net moment, has a gap that is 0.06 eV wider."]}, "run_times": {"this_property": ["r²SCAN+rVV10 single point with electric field gradients (50 atoms, 108 k-points, spin-polarised): 1.8 min on 16 vCPUs (AMD EPYC).", "r²SCAN+rVV10 single point (50 atoms, 108 k-points, spin-polarised): 2.7 min on 16 vCPUs (AMD EPYC).", "Together these used 72 vCPU-minutes."]}}